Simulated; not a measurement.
{"formula": "W3Mo9Ge4", "space_group": "Pm", "property": "orbital make-up of the electronic states", "method": {"name": "r²SCAN, with Löwdin's projections of the states", "program": "our DFT code", "known_error": "In our tests on 61 crystals, our DFT code and VASP agreed within 0.05 eV on a centre and 1 point on a share nine times in ten, but another choice of orbitals often changes a share by 10 to 60% of itself, and typically moves a centre by 0.1 eV, or by 0.3 for an early metal's d and 0.7 for a metal's p."}, "notes": ["Our DFT code projects the states on free atoms' orbitals, made orthogonal by Löwdin's method, and our own script averages over energy, so counts and shares are approximate.", "A shell's centre is the mean energy of the middle 80% of its filled states, over all its element's atoms, and its marks are the means around their 10% and 90% points. Its count includes its share of the bonds, so a formally empty shell has one too.", "Energies are from the Fermi level, and states are counted down to −17 eV. A shell may have gaps between its marks, so its centre is a mean and needn't be a level. Weight in a distant band can pull a mark far out, and the centre too.", "Densities of states are of both spins, and are converged to about 5%, except beside narrow peaks and in dips. Those at the Fermi level are averaged over about 0.1 eV, so beside a steep edge they take in its tail.", "The rest of the states lies in shells that aren't named, such as most elements' outer s, or in no orbital, as between the atoms. Most metals' empty p shells aren't projected on, so their neighbours' counts and shares take in part of that weight.", "These states are calculated without spin–orbit coupling, which would split W 5d."], "values": {"filled_shells": {"W 5d": {"electrons_per_atom": 5.0, "centre_eV": -3.28, "lower_mark_eV": -5.8, "upper_mark_eV": -1.1}, "Mo 4d": {"electrons_per_atom": 5.3, "centre_eV": -3.15, "lower_mark_eV": -5.7, "upper_mark_eV": -1.0}, "Ge 4s": {"electrons_per_atom": 1.2, "centre_eV": -10.53, "lower_mark_eV": -11.2, "upper_mark_eV": -6.8}, "Ge 4p": {"electrons_per_atom": 2.9, "centre_eV": -4.68, "lower_mark_eV": -6.6, "upper_mark_eV": -1.9}}, "states_at_the_fermi_level_per_eV_per_atom": 0.46, "mean_states_per_eV_per_atom_in_ranges_from_the_fermi_level": {"−1.5 to 0 eV": 0.38, "−0.3 to 0 eV": 0.46, "0 to 0.3 eV": 0.47, "0 to 1.5 eV": 0.68}, "shares_at_the_fermi_level_percent": {"Mo 4d": 69, "W 5d": 20, "Ge 4p": 5, "the rest": 5}, "states_at_the_fermi_level_per_eV_per_atom_of_its_element": {"W 5d": 0.48, "Mo 4d": 0.57, "Ge 4s": 0.009, "Ge 4p": 0.1}}, "structure": {"cell": {"a": 4.941, "b": 4.927, "c": 9.909, "beta": 90}, "sites": [["W", "1a", 0, 0, 0], ["W", "1a", 0.0024, 0, 0.4999], ["W", "1b", 0.2501, 0.5, 0.6239], ["Mo", "1a", -0.0001, 0, 0.25], ["Mo", "1a", 0.002, 0, 0.7501], ["Mo", "1b", 0.2503, 0.5, 0.1241], ["Mo", "1b", 0.7498, 0.5, 0.124], ["Mo", "1b", 0.7503, 0.5, 0.6242], ["Mo", "2c", 0.4992, 0.25, 0.3762], ["Mo", "2c", 0.4994, 0.25, 0.8754], ["Ge", "1a", 0.5, 0, 0.1262], ["Ge", "1a", 0.5031, 0, 0.6263], ["Ge", "1b", 0.9987, 0.5, 0.3733], ["Ge", "1b", 0.999, 0.5, 0.874]], "relaxed_in": "r²SCAN", "starting_structure": "a calculated one from the Materials Project"}, "ground_state": {"method": "r²SCAN", "program": "our DFT code", "energy_above_hull_meV_per_atom": 49, "magnetic_order": "none"}, "notes_on_the_results": {"notes": ["Within 1.5 eV of the Fermi level the density of states, per eV and atom and averaged over about 0.1 eV, is highest (1.11) at the lower end of that range. Within 1.5 eV of the Fermi level it is lowest (0.22) at −1.15 eV."]}, "run_times": {"this_property": ["Our DFT code, r²SCAN single point with density of states (16 atoms, 196 k-points, 1,183-point k-mesh for the density of states): 1.7 min on 16 vCPUs (AMD EPYC)."]}}